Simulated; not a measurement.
{"material": "amorphous SiO₂/largely crystalline HfO₂ with an oxide layer of 75% Sn and 25% Ge", "family": "dipole layers between amorphous silica and largely crystalline hafnia", "design": {"dopant": "Sn", "codopant": "Ge", "share": 25}, "added_cations_1e14_per_cm2": {"Ge": 1.81, "Sn": 5.44}, "method": "Learned potentials made this structure. NEP89 quenched the two films, and PET-MAD relaxed them, and then, with every mass set to 25 u, melted the middle of the stack at 5000 K, held it at 3200 K for 4.5 ps, cooled it to 1400 K in 9 ps and then to 100 K, and relaxed it. r²SCAN at 500 eV (PAW, Γ point, dipole correction) then relaxed it for up to 12 steps, towards 0.12 eV/Å. Atoms tagged 0 stayed where the potentials put them, and those tagged 2 moved as one body. The undoped stacks' and crystalline oxides' values were calculated beforehand in the DFT code, with the same PAW files. A threshold shift is the vacuum step of a blank, which is the same stack with a layer of HfO₂, less this stack's.", "check_against_measurements": "This method missed its check: for six elements, differences between mean shifts were 0.32 V off, where 0.25 was allowed and predicting no change gives 0.44. That supports a large change's direction, and not its size. The other quantities are unchecked. No measured shift was compared for Ge. No measured shift was compared for Sn.", "limits": "There is no silicon channel, gate metal or fixed charge, and the layer was put at the interface by hand. The potentials have no explicit long-range electrostatics. PET-MAD's energies favour large dipoles more than r²SCAN's do, so it probably exaggerates differences between layers. The slab's free faces can set its gap. The melt's height is fixed by an assumed volume for each oxide, which the added thickness mostly repeats.", "note": "This is one small glass. Its step scatters from glass to glass by 0.6 to 1.2 V, depending on the layer, so only the mean of many is a prediction. A state's shares are as the DFT code divides it among the atoms, and another division would give other shares.", "zero_of_the_shifts": "The blank only adds HfO₂ to HfO₂, which should shift nothing, yet its vacuum step lies 0.26 ± 0.05 V from that of the stack with no layer, for an unknown cause. So the zero of these shifts is unsure by about that much, and those from the blank were mostly more negative than the measured ones.", "threshold_shift_of_all_cells_V": {"mean": 0.03, "standard_error": 0.074, "cells": 123, "mean_from_the_stack_with_no_layer": 0.295}, "r2SCAN": {"vacuum_step_hafnia_less_silica_eV": -1.141, "slab_gap_eV": 1.465, "highest_filled_state_shares": {"O": 0.96, "Si": 0.02, "Hf": 0.01, "Sn": 0.01, "Ge": 0.01}, "lowest_empty_state_shares": {"O": 0.51, "Si": 0.05, "Hf": 0.0, "Sn": 0.42, "Ge": 0.02}, "threshold_shift_V": -0.276, "largest_force_left_eV_per_angstrom": 0.5, "dopants": {"Ge": {"effective_coordination_number": 3.93, "oxygen_bond_angstrom": 1.783, "share_of_its_oxygens_on_Si": 0.11, "share_of_its_oxygens_on_Hf": 0.44}, "Sn": {"effective_coordination_number": 4.97, "oxygen_bond_angstrom": 2.041, "share_of_its_oxygens_on_Si": 0.4, "share_of_its_oxygens_on_Hf": 0.4}}, "Si_O_Si_bridges": 43, "oxygens_on_one_Si": 10, "O_O_bonds": 0}, "structure_from_the_learned_potentials": {"cell_angstrom": [10.5, 10.5, 29.0], "elements": "O O O O O O Si O O O O O Si Si O O Si O O Si O O Si Si O O O Si O Si Si O O O O O Si O O O Si O O Si Si Si O Si Si Si Si Si O O Si Si O O O O O Si O O Si O O O O O O O Hf O Hf Hf O Hf Hf Hf O Hf O O O O O O O Hf Hf O Hf Hf O O O O Hf O O O Hf O O O O Hf O O O O O Hf O O O Hf Hf Hf O Hf O O O Hf Hf O O O O O O O O O O Hf Hf O O O Hf O O O O O Sn O Sn Ge Sn O O O O Sn O O O Sn Ge O O O Sn O", "tags": "110111010000111101000011111101010110011010100010111110011111100110000001211121212222122121212111212211212112111221112111122221221122122221211122111111111111111111111111", "positions_angstrom": [[8.276, 1.634, 11.932], [8.876, 9.782, 12.94], [5.738, 10.232, 6.123], [6.859, 7.878, 15.097], [1.638, 2.836, 15.017], [3.872, 1.052, 10.81], [6.43, 6.566, 7.351], [6.31, 7.944, 12.601], [1.25, 0.537, 7.236], [0.655, 1.933, 5.116], [3.642, 8.702, 6.561], [6.142, 5.999, 8.873], [7.312, 4.374, 13.124], [5.131, 6.855, 9.83], [10.069, 1.234, 8.855], [2.129, 1.151, 12.879], [0.728, 7.141, 7.752], [2.249, 1.83, 9.207], [9.621, 7.134, 5.206], [8.644, 1.46, 8.09], [10.139, 5.967, 7.51], [3.02, 0.403, 5.443], [5.997, 7.123, 13.937], [7.679, 0.382, 12.741], [2.282, 0.721, 16.625], [6.585, 10.316, 11.669], [0.295, 9.196, 11.133], [10.102, 5.81, 13.048], [0.461, 9.756, 5.01], [6.727, 8.76, 11.299], [0.999, 1.764, 8.273], [4.689, 5.971, 11.073], [2.16, 6.698, 7.1], [0.995, 7.432, 9.319], [7.419, 3.977, 11.507], [4.944, 6.432, 6.637], [1.363, 0.512, 5.62], [7.857, 2.356, 9.266], [6.92, 0.501, 14.204], [7.773, 0.113, 7.864], [3.226, 0.53, 9.414], [8.379, 9.39, 5.694], [8.798, 4.969, 13.438], [7.14, 9.61, 6.751], [4.124, 10.233, 6.501], [3.674, 7.267, 7.272], [4.366, 2.7, 12.796], [10.28, 2.947, 6.101], [1.583, 8.486, 10.423], [9.468, 8.693, 11.882], [1.062, 1.763, 13.963], [8.316, 2.796, 10.795], [9.895, 3.222, 10.612], [0.056, 8.493, 7.157], [9.87, 8.713, 5.704], [3.178, 2.01, 11.972], [0.104, 2.699, 13.026], [2.481, 7.758, 11.53], [4.313, 7.125, 14.111], [9.759, 7.323, 12.663], [5.034, 5.988, 16.55], [9.252, 5.818, 6.153], [8.962, 2.128, 6.639], [8.255, 8.436, 10.831], [0.568, 3.501, 11.701], [9.746, 4.379, 5.51], [3.961, 7.389, 8.867], [6.796, 8.162, 7.414], [7.65, 5.815, 6.559], [4.055, 0.388, 7.994], [0.745, 3.134, 7.416], [2.4, 9.67, 9.658], [5.322, 6.688, 22.459], [7.098, 7.016, 18.298], [5.336, 0.517, 18.638], [8.682, 5.74, 18.402], [5.322, 2.804, 23.933], [7.058, 8.325, 19.816], [3.572, 4.1, 23.563], [1.859, 0.393, 18.728], [1.822, 2.804, 23.935], [7.074, 9.351, 23.56], [0.072, 0.321, 22.174], [7.072, 2.85, 21.978], [5.474, 0.708, 16.52], [5.325, 8.056, 23.93], [5.322, 10.496, 23.985], [4.39, 3.206, 15.866], [3.57, 2.849, 21.978], [1.931, 5.654, 18.689], [3.572, 9.35, 23.56], [8.783, 6.961, 20.306], [7.07, 4.1, 23.563], [0.212, 2.987, 19.786], [5.399, 9.52, 20.136], [5.402, 4.238, 20.116], [3.572, 0.322, 22.171], [0.408, 9.492, 18.022], [8.82, 6.686, 22.46], [0.076, 8.1, 21.974], [1.768, 9.444, 20.156], [0.038, 1.474, 18.397], [0.073, 9.348, 23.562], [1.841, 1.684, 20.338], [3.574, 5.572, 22.174], [10.019, 7.858, 15.711], [5.318, 1.738, 20.309], [1.822, 6.686, 22.458], [8.859, 1.735, 20.339], [1.824, 4.279, 20.257], [1.871, 6.958, 20.347], [8.823, 8.055, 23.931], [8.822, 10.497, 23.99], [7.171, 3.129, 19.832], [3.448, 7.138, 18.316], [2.283, 8.863, 15.66], [0.073, 2.848, 21.981], [8.768, 0.44, 18.483], [0.097, 8.217, 19.825], [3.656, 3.228, 19.948], [3.609, 9.87, 18.467], [5.324, 1.437, 22.46], [3.574, 8.099, 21.976], [1.822, 5.246, 23.986], [5.322, 5.246, 23.987], [5.403, 5.681, 18.45], [1.822, 1.436, 22.462], [8.824, 2.805, 23.935], [1.873, 6.111, 16.539], [7.044, 4.471, 18.253], [8.819, 5.246, 23.989], [7.071, 5.572, 22.173], [0.105, 6.673, 18.513], [7.076, 8.101, 21.975], [1.822, 8.054, 23.929], [7.075, 0.324, 22.172], [1.823, 10.495, 23.988], [3.621, 8.396, 19.899], [0.071, 4.1, 23.564], [4.732, 8.895, 16.253], [5.306, 6.974, 20.232], [9.081, 4.203, 19.69], [8.824, 1.437, 22.464], [0.07, 5.572, 22.175], [0.266, 0.525, 14.623], [8.877, 9.45, 19.826], [2.14, 3.198, 11.382], [7.151, 1.687, 18.438], [2.654, 2.916, 16.695], [1.203, 3.747, 17.905], [3.198, 6.1, 12.424], [0.2, 6.268, 15.886], [0.257, 9.632, 15.973], [9.437, 5.334, 16.616], [3.545, 1.914, 18.4], [8.76, 10.28, 16.495], [4.091, 0.427, 14.355], [6.805, 9.695, 15.94], [6.326, 5.591, 13.556], [6.897, 9.656, 18.125], [0.644, 5.782, 14.277], [5.274, 2.071, 14.499], [3.58, 10.202, 15.825], [0.489, 5.127, 11.867], [5.755, 8.319, 10.133], [6.903, 3.131, 14.054], [3.587, 7.212, 16.1], [3.634, 4.541, 18.34]]}, "structure_after_r2SCAN": {"cell_angstrom": [10.5, 10.5, 29.0], "elements": "O O O O O O Si O O O O O Si Si O O Si O O Si O O Si Si O O O Si O Si Si O O O O O Si O O O Si O O Si Si Si O Si Si Si Si Si O O Si Si O O O O O Si O O Si O O O O O O O Hf O Hf Hf O Hf Hf Hf O Hf O O O O O O O Hf Hf O Hf Hf O O O O Hf O O O Hf O O O O Hf O O O O O Hf O O O Hf Hf Hf O Hf O O O Hf Hf O O O O O O O O O O Hf Hf O O O Hf O O O O O Sn O Sn Ge Sn O O O O Sn O O O Sn Ge O O O Sn O", "tags": "110111010000111101000011111101010110011010100010111110011111100110000001211121212222122121212111212211212112111221112111122221221122122221211122111111111111111111111111", "positions_angstrom": [[8.828, 1.692, 11.755], [9.204, 9.764, 12.811], [5.738, 10.232, 6.123], [7.628, 8.019, 14.805], [2.205, 3.019, 14.832], [4.279, 1.204, 10.566], [6.43, 6.566, 7.351], [6.271, 8.274, 12.617], [1.25, 0.537, 7.236], [0.655, 1.933, 5.116], [3.642, 8.702, 6.561], [6.142, 5.999, 8.873], [8.116, 4.544, 13.06], [5.164, 6.907, 9.82], [10.075, 1.156, 8.821], [2.79, 1.352, 12.715], [0.728, 7.141, 7.752], [2.197, 1.765, 9.297], [9.621, 7.134, 5.206], [8.644, 1.46, 8.09], [10.139, 5.967, 7.51], [3.02, 0.403, 5.443], [6.589, 7.234, 13.828], [8.146, 0.464, 12.514], [3.055, 0.882, 16.393], [7.024, 10.437, 11.443], [0.348, 9.31, 10.869], [10.794, 5.906, 12.807], [0.461, 9.756, 5.01], [6.876, 8.84, 11.236], [0.999, 1.764, 8.273], [4.651, 6.091, 11.134], [2.16, 6.698, 7.1], [1.116, 7.441, 9.305], [8.22, 4.158, 11.459], [4.944, 6.432, 6.637], [1.363, 0.512, 5.62], [8.088, 2.519, 9.254], [7.509, 0.689, 14.005], [7.773, 0.113, 7.864], [3.334, 0.594, 9.414], [8.379, 9.39, 5.694], [9.654, 5.011, 13.482], [7.14, 9.61, 6.751], [4.124, 10.233, 6.501], [3.674, 7.267, 7.272], [5.098, 2.808, 12.533], [10.28, 2.947, 6.101], [1.68, 8.559, 10.347], [9.67, 8.657, 11.733], [1.689, 1.926, 13.764], [8.879, 2.888, 10.66], [10.484, 3.235, 10.369], [0.056, 8.493, 7.157], [9.87, 8.713, 5.704], [3.82, 2.196, 11.792], [0.719, 2.814, 12.785], [2.436, 7.934, 11.651], [4.786, 6.887, 14.033], [10.208, 7.337, 12.46], [5.969, 6.266, 16.312], [9.252, 5.818, 6.153], [8.962, 2.128, 6.639], [8.355, 8.242, 10.871], [1.182, 3.568, 11.434], [9.746, 4.379, 5.51], [3.961, 7.389, 8.867], [6.796, 8.162, 7.414], [7.65, 5.815, 6.559], [4.055, 0.388, 7.994], [0.745, 3.134, 7.416], [2.643, 9.686, 9.75], [6.26, 6.842, 22.214], [8.073, 7.16, 18.042], [6.203, 0.69, 18.411], [9.64, 5.885, 18.13], [6.259, 2.958, 23.687], [7.955, 8.475, 19.567], [4.51, 4.254, 23.317], [2.742, 0.544, 18.51], [2.76, 2.958, 23.689], [8.011, 9.505, 23.315], [1.01, 0.475, 21.929], [8.01, 3.004, 21.733], [6.209, 0.87, 16.29], [6.262, 8.21, 23.685], [6.26, 10.65, 23.739], [5.018, 3.437, 15.547], [4.508, 3.003, 21.732], [2.818, 5.776, 18.501], [4.51, 9.504, 23.315], [9.732, 7.106, 20.031], [8.008, 4.254, 23.317], [1.118, 3.123, 19.58], [6.294, 9.689, 19.901], [6.374, 4.394, 19.855], [4.51, 0.476, 21.925], [1.247, 9.644, 17.788], [9.758, 6.84, 22.215], [1.013, 8.255, 21.728], [2.667, 9.596, 19.908], [0.934, 1.624, 18.156], [1.01, 9.502, 23.316], [2.761, 1.834, 20.091], [4.511, 5.727, 21.928], [10.966, 7.98, 15.328], [6.221, 1.91, 20.056], [2.759, 6.84, 22.213], [9.779, 1.89, 20.078], [2.737, 4.426, 20.045], [2.764, 7.105, 20.111], [9.76, 8.209, 23.686], [9.759, 10.651, 23.744], [8.109, 3.274, 19.58], [4.211, 7.362, 18.07], [3.098, 9.016, 15.492], [1.011, 3.002, 21.735], [9.672, 0.589, 18.232], [0.994, 8.355, 19.588], [4.59, 3.399, 19.71], [4.497, 10.022, 18.183], [6.261, 1.591, 22.214], [4.511, 8.253, 21.73], [2.76, 5.4, 23.74], [6.259, 5.4, 23.742], [6.39, 5.811, 18.202], [2.76, 1.59, 22.216], [9.761, 2.96, 23.69], [2.779, 6.127, 16.236], [8.001, 4.61, 17.967], [9.756, 5.4, 23.743], [8.008, 5.726, 21.927], [1.034, 6.852, 18.2], [8.013, 8.255, 21.729], [2.759, 8.209, 23.684], [8.012, 0.478, 21.927], [2.761, 10.65, 23.742], [4.518, 8.576, 19.67], [1.009, 4.254, 23.319], [5.563, 9.037, 15.875], [6.214, 7.133, 19.921], [10.016, 4.367, 19.43], [9.762, 1.592, 22.218], [1.008, 5.726, 21.929], [0.954, 0.63, 14.374], [9.751, 9.603, 19.562], [2.797, 3.407, 11.228], [8.047, 1.816, 18.19], [3.354, 3.013, 16.438], [2.063, 3.911, 17.711], [3.413, 6.568, 12.566], [1.151, 6.425, 15.624], [1.087, 9.781, 15.757], [10.392, 5.468, 16.284], [4.404, 2.102, 18.138], [9.576, 10.354, 16.246], [4.754, 0.629, 14.131], [7.589, 9.835, 15.715], [7.188, 5.875, 13.223], [7.704, 9.782, 17.844], [1.679, 6.11, 13.802], [5.964, 2.235, 14.288], [4.398, 10.381, 15.629], [1.083, 5.216, 11.573], [5.847, 8.344, 10.126], [7.57, 3.38, 13.998], [4.388, 7.393, 16.045], [4.563, 4.785, 18.171]]}, "run_times": ["melt and quench of 2 cells with the learned potential PET-MAD, 64 runs (168 atoms): 3,478 to 8,667 s each on 4 vCPUs (AMD EPYC).", "r²SCAN relaxation, 128 runs (168 atoms): 98 to 833 s each on 16 vCPUs (AMD EPYC, Intel Xeon).", "HSE06 single point, 4 runs (168 atoms): 520 to 907 s each on 16 vCPUs (AMD EPYC, Intel Xeon)."]}